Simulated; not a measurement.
{"subject": "A step of wet etching: the Si–N bond of Si(CH₃)(OH)₂–NHSiH₃, attacked in water by OH⁻, with 3 further water molecules", "context": "The cluster is a free molecule that stands for one site of SiCN, with no lattice to hold it. The etchant is met in TMAH, KOH and ammonia baths. Clusters and etchants are crossed systematically, so this needn't be a workable etch, and one step's rate isn't a film's etch rate.", "cluster_smiles": "C[Si:1](O)(O)[NH:2][SiH3]", "etchant_smiles": "[OH-:3]", "numbered_atoms": "1 is the centre, 2 leaves it, and 3 or an atom like it attacks. Protons on N, O, S and halogens are free to move, so the names are of the starting forms.", "total_charge": -1, "method": {"search": "A learned potential (OrbMol-v2), with a correction for the solvent that we fitted to DFT, searched at random for the complexes, intermediates and saddles, with protons passing directly or by way of the other molecules. It kept only paths on which the named etchant breaks the named bond, though a water may bind the centre too, and which leave the cluster's other bonds whole. So an attack by another of the molecules, on another bond or on a capping group may be faster. Most of that search ran on a quicker network that we taught to copy the potential, which then refined the lowest. All structures are closed shells, so no path by way of radicals, or of the solid's own electrons and holes, was searched.", "structures_and_vibrations": "B3LYP-D4 in PySCF, in a C-PCM continuum of water with SMD's radii (but at least 2 Å for metals), then converged the lowest candidates, followed each saddle downhill to both its ends by relaxations in short steps, and gave the vibrations, by differences of its forces. Its basis is def2-SVP on H to F, and def2-TZVP on heavier atoms without the main groups' f functions, with diffuse functions on N, chalcogens and halogens. Every structure, vibration and energy here is from DFT or beyond. ", "energies": "Final energies are single points by PySCF, in the def2-TZVPD basis with density fitting, in SMD's continuum of water at 25 °C, with SMD18's radii for Br and I and at least 2 Å for each metal. Elements past Kr have def2's scalar-relativistic core potentials, and there is no other relativity, no spin–orbit coupling and no counterpoise correction. The second continuum is C-PCM, with 1.2 times the van der Waals radii (1.32 Å for H, and at least 2.4 Å for metals) and no surface tensions. The values in a vacuum are on the same structures. There most ions with two or more negative charges don't bind their last electrons, which only the basis holds in. CCSD(T) is a composite estimate of its basis limit in a vacuum, with ωB97M-V's solvation energy added: Hartree–Fock in quadruple zeta, MP2's correlation extrapolated from triple and quadruple zeta (both by PySCF), and Psi4's DLPNO-CCSD(T) less its local MP2 in triple zeta, with its normal cut-offs, but for a tight one on pairs and looser ones on triples. The bases are jun-cc-pV(n+d)Z for H, B to F and Al to Cl, cc-pwCVnZ for the d block, and aug-cc-pwCVnZ less its highest diffuse shell for the heavier p block, with core potentials from Cu on. The d block's outer cores and the heavier p block's d shells are correlated, and other cores are frozen. On 14 small reactions of ours, the local approximation was 0.014 eV (0.6% of their mean size) from canonical CCSD(T) on average, and at most 0.04 eV (3%), and bound every complex a little too weakly.", "charges_and_bond_orders": "Charges, Wiberg's bond orders (both in intrinsic atomic orbitals) and frontier levels are ωB97M-V's in SMD. Atoms are numbered by their lines in that point's own structure, and angles are in degrees.", "free_energies": "A free energy adds to each method's energy the zero-point and thermal terms of a rigid rotor and harmonic oscillator, with Grimme's free-rotor entropy for soft modes, at 1 mol/L. Each state is the lowest arrangement that was found for it, with no symmetry number or entropy of conformers, so values are for one bond. Changes of conformer and of hydrogen bonds, the moves of protons away from an intermediate's centre or within the reactants' and products' complexes, and a metal's uptake of water are all taken to be fast.", "barriers_and_rates": "The barrier is the largest rise in free energy along the path, from the separate reactants, their complex, or any intermediate that is reached before that rise's top. B3LYP-D4, with estimated thermal terms, judges which minima off the path are so reached. But where such a minimum seemed deep enough to raise the barrier, and its way in lay within about 30 kJ/mol of that top, ωB97M-V at 25 °C settles it for all methods. Every method's barrier is along the path that is lowest by ωB97M-V, which needn't be its own lowest. Rates are Eyring's, with no tunnelling or recrossing. The continuum is that of pure water at 25 °C at every temperature, which is a rough stand-in for a hot or concentrated bath, and its own entropy is counted in the energy. Bringing molecules together costs a gas's entropy here, so a barrier from the separate reactants probably grows too fast with temperature, by roughly 15 kJ/mol in 100 K, and these rates give no reliable activation energy."}, "known_errors": "These calculations missed their check against measurements, in every method. On 31 measured rates of molecules in water, ωB97M-V's barriers are 13 kJ/mol (17%) off on average, which is over a hundredfold in rate. It orders 49 of 53 clearly different pairs of molecules' rates rightly, but its differences are about as far off as the measured ones are large. Against 19 etch rates of Si, Ge and their compounds, each taken as one site's barrier, it's 27 kJ/mol (30%) off, and orders only 16 of 21 clear pairs rightly, so it doesn't predict selectivities. Its 22 activation energies are 30 kJ/mol (51%) too low on average. No molecule tested an oxidation, fluoride's attack on Si, or any bond of Si or Ge but Si–O, and nothing tested HfO₂, ZrO₂, a low-k film or any III–V compound but AlN. For Si–N bonds, ωB97M-V's barriers are 38 kJ/mol (40%) too low on average against six etch rates of silicon nitride, and they wrongly make it faster than silica in dilute HF. Water's own path also runs in such a bath, so a barrier above water's doesn't mean that this etchant slows the step. In our own tests, three new searches in place of the one, with an earlier and less thorough way of following them up, moved 102 barriers by 4 kJ/mol (6%) on average, 13 of them by over 10, and by at most 26. Converging and vibrating the structures again in a triple-zeta basis on every atom moved 21 smaller cases' barriers by 1.2 kJ/mol (1.4%) on average, and by at most 4. The forces leave out the grid's response. Adding it, on a finer grid, moved 34 structures' free energies by 0.3 kJ/mol on average (0.4% of a typical barrier), and by at most 3.", "separate_reactants": {"about": "The zero of every level is the cluster alone at 1 mol/L, and the etchant together with its waters at 1 mol/L, each in the continuum.", "cluster": {"centre": "Si2", "centre's_charge": 1.8, "centre's_neighbours": [{"atoms": "Si2–N5", "group": "NH(Si), which leaves", "length_ang": 1.716, "bond_order": 0.78, "charge": -1.21, "hydrogen_bonds_accepted": 0}, {"atoms": "Si2–C1", "group": "CH₃", "length_ang": 1.847, "bond_order": 0.8, "charge": -0.94, "angle_from_the_leaving_atom": 115}, {"atoms": "Si2–O3", "group": "OH", "length_ang": 1.658, "bond_order": 0.73, "charge": -0.91, "hydrogen_bonds_accepted": 0, "angle_from_the_leaving_atom": 102}, {"atoms": "Si2–O4", "group": "OH", "length_ang": 1.66, "bond_order": 0.74, "charge": -0.91, "hydrogen_bonds_accepted": 0, "angle_from_the_leaving_atom": 112}], "highest_filled_eV": -9.726, "lowest_empty_eV": 0.77, "imaginary_modes_counted_as_real_per_cm": ["8i"]}, "etchant_with_its_waters": {"molecules": "OH⁻ + 3 H₂O", "highest_filled_eV": -9.85}}, "mechanism": "associative: the centre takes a new group, and the bond breaks afterwards", "lowest_path_found": [{"point": "the reactants' complex", "molecules": "Si₂CH₈NO₂⁻ + 4 H₂O", "free_energy_at_25_C_kJ_per_mol": {"ωB97M-V": 8.2, "PBE0-D3(BJ)": 5.7, "r²SCAN-D4": 0.3, "LC-ωPBE-D3(BJ)": 14.2, "CCSD(T)": 8.4, "ωB97M-V in C-PCM": 5.5}, "energy_without_thermal_terms_by_ωB97M-V_kJ_per_mol": -75.7, "centre": "Si2", "centre's_charge": 1.74, "centre's_neighbours": [{"atoms": "Si2–N5", "group": "NH(Si), which leaves", "length_ang": 1.769, "bond_order": 0.66, "charge": -1.19, "hydrogen_bonds_accepted": 1}, {"atoms": "Si2–C1", "group": "CH₃", "length_ang": 1.864, "bond_order": 0.77, "charge": -0.93, "angle_from_the_leaving_atom": 110}, {"atoms": "Si2–O3", "group": "OH", "length_ang": 1.673, "bond_order": 0.7, "charge": -0.95, "hydrogen_bonds_accepted": 0, "angle_from_the_leaving_atom": 103}, {"atoms": "Si2–O4", "group": "O", "length_ang": 1.599, "bond_order": 0.97, "charge": -1.08, "hydrogen_bonds_accepted": 2, "angle_from_the_leaving_atom": 111}]}, {"point": "saddle 1", "what": "Between the two ends of its descents, Si2–O7 forms.", "unstable_mode_per_cm": "149i", "that_mode_mostly_changes": ["Si2–O7"], "free_energy_at_25_C_kJ_per_mol": {"ωB97M-V": 52.9, "PBE0-D3(BJ)": 56.7, "r²SCAN-D4": 50.8, "LC-ωPBE-D3(BJ)": 59.2, "CCSD(T)": 56.7, "ωB97M-V in C-PCM": 52.9}, "energy_without_thermal_terms_by_ωB97M-V_kJ_per_mol": -20.9, "centre": "Si2", "centre's_charge": 1.75, "centre's_neighbours": [{"atoms": "Si2–N5", "group": "NH(Si), which leaves", "length_ang": 1.744, "bond_order": 0.72, "charge": -1.18, "hydrogen_bonds_accepted": 1}, {"atoms": "Si2–C1", "group": "CH₃", "length_ang": 1.862, "bond_order": 0.79, "charge": -0.92, "angle_from_the_leaving_atom": 117}, {"atoms": "Si2–O3", "group": "OH", "length_ang": 1.699, "bond_order": 0.66, "charge": -0.93, "hydrogen_bonds_accepted": 0, "angle_from_the_leaving_atom": 100}, {"atoms": "Si2–O4", "group": "OH", "length_ang": 1.67, "bond_order": 0.73, "charge": -0.92, "hydrogen_bonds_accepted": 0, "angle_from_the_leaving_atom": 116}, {"atoms": "Si2–O7", "group": "OH", "length_ang": 2.447, "bond_order": 0.18, "charge": -0.91, "hydrogen_bonds_accepted": 2, "angle_from_the_leaving_atom": 80}]}, {"point": "intermediate 1", "what": "an adduct", "molecules": "Si₂CH₁₀NO₃⁻ + 3 H₂O", "free_energy_at_25_C_kJ_per_mol": {"ωB97M-V": 36.8, "PBE0-D3(BJ)": 44.6, "r²SCAN-D4": 38.3, "LC-ωPBE-D3(BJ)": 44.3, "CCSD(T)": 38.3, "ωB97M-V in C-PCM": 36.5}, "energy_without_thermal_terms_by_ωB97M-V_kJ_per_mol": -52.7, "centre": "Si2", "centre's_charge": 1.72, "centre's_neighbours": [{"atoms": "Si2–N5", "group": "NH(Si), which leaves", "length_ang": 1.778, "bond_order": 0.69, "charge": -1.15, "hydrogen_bonds_accepted": 1}, {"atoms": "Si2–C1", "group": "CH₃", "length_ang": 1.89, "bond_order": 0.75, "charge": -0.91, "angle_from_the_leaving_atom": 122}, {"atoms": "Si2–O3", "group": "OH", "length_ang": 1.708, "bond_order": 0.68, "charge": -0.93, "hydrogen_bonds_accepted": 0, "angle_from_the_leaving_atom": 122}, {"atoms": "Si2–O4", "group": "OH", "length_ang": 1.806, "bond_order": 0.52, "charge": -0.92, "hydrogen_bonds_accepted": 1, "angle_from_the_leaving_atom": 88}, {"atoms": "Si2–O7", "group": "OH", "length_ang": 1.839, "bond_order": 0.49, "charge": -0.89, "hydrogen_bonds_accepted": 1, "angle_from_the_leaving_atom": 85}]}, {"point": "saddle 2", "what": "Between the two ends of its descents, Si2–N5 breaks and H15 moves from O9 to N5.", "unstable_mode_per_cm": "1087i", "that_mode_mostly_changes": ["N5–H15", "O9–H15"], "free_energy_at_25_C_kJ_per_mol": {"ωB97M-V": 67.7, "PBE0-D3(BJ)": 67.3, "r²SCAN-D4": 57.0, "LC-ωPBE-D3(BJ)": 71.9, "CCSD(T)": 70.2, "ωB97M-V in C-PCM": 67.7}, "energy_without_thermal_terms_by_ωB97M-V_kJ_per_mol": -11.8, "centre": "Si2", "centre's_charge": 1.74, "centre's_neighbours": [{"atoms": "Si2–N5", "group": "NH(Si), which leaves", "length_ang": 1.98, "bond_order": 0.46, "charge": -1.06, "hydrogen_bonds_accepted": 1}, {"atoms": "Si2–C1", "group": "CH₃", "length_ang": 1.889, "bond_order": 0.75, "charge": -0.93, "angle_from_the_leaving_atom": 93}, {"atoms": "Si2–O3", "group": "OH", "length_ang": 1.689, "bond_order": 0.71, "charge": -0.93, "hydrogen_bonds_accepted": 0, "angle_from_the_leaving_atom": 91}, {"atoms": "Si2–O4", "group": "OH", "length_ang": 1.716, "bond_order": 0.64, "charge": -0.88, "hydrogen_bonds_accepted": 1, "angle_from_the_leaving_atom": 84}, {"atoms": "Si2–O7", "group": "OH", "length_ang": 1.782, "bond_order": 0.56, "charge": -0.98, "hydrogen_bonds_accepted": 0, "angle_from_the_leaving_atom": 170}], "other_changing_bonds": [{"atoms": "N5–H15", "length_ang": 1.311, "bond_order": 0.42}, {"atoms": "O9–H15", "length_ang": 1.218, "bond_order": 0.43}]}, {"point": "the products' complex", "molecules": "SiCH₅O₃⁻ + SiH₅N + 3 H₂O", "free_energy_at_25_C_kJ_per_mol": {"ωB97M-V": -34.0, "PBE0-D3(BJ)": -33.9, "r²SCAN-D4": -39.4, "LC-ωPBE-D3(BJ)": -29.6, "CCSD(T)": -34.2, "ωB97M-V in C-PCM": -31.3}, "energy_without_thermal_terms_by_ωB97M-V_kJ_per_mol": -101.4, "centre": "Si2", "centre's_charge": 1.78, "centre's_neighbours": [{"atoms": "Si2–N5", "group": "NH₂(Si), which leaves", "length_ang": 3.756, "bond_order": 0, "charge": -1.02, "hydrogen_bonds_accepted": 1}, {"atoms": "Si2–C1", "group": "CH₃", "length_ang": 1.857, "bond_order": 0.78, "charge": -0.94}, {"atoms": "Si2–O3", "group": "OH", "length_ang": 1.682, "bond_order": 0.69, "charge": -0.93, "hydrogen_bonds_accepted": 0}, {"atoms": "Si2–O4", "group": "O", "length_ang": 1.604, "bond_order": 0.91, "charge": -1.04, "hydrogen_bonds_accepted": 3}, {"atoms": "Si2–O7", "group": "OH", "length_ang": 1.664, "bond_order": 0.73, "charge": -0.95, "hydrogen_bonds_accepted": 0}]}], "barrier": {"at_25_C_kJ_per_mol": {"ωB97M-V": 67.7, "PBE0-D3(BJ)": 67.3, "r²SCAN-D4": 57.0, "LC-ωPBE-D3(BJ)": 71.9, "CCSD(T)": 70.2, "ωB97M-V in C-PCM": 67.7}, "range_over_the_methods_kJ_per_mol": 14.9, "that_range_as_percent_of_ωB97M-V's_barrier": 22, "by_ωB97M-V_it_runs": "from the separate reactants to saddle 2", "its_parts_by_ωB97M-V_kJ_per_mol": {"energy_in_a_vacuum": -65.5, "the_continuum": 53.7, "zero_point_energy": 14.6, "thermal_enthalpy": -7.5, "minus_T_times_entropy": 72.4}, "the_same_rise_by_the_structures'_B3LYP-D4_kJ_per_mol": 82.3}, "rates": [{"celsius": 25, "barrier_by_ωB97M-V_kJ_per_mol": 67.7, "log10_of_the_rate_per_second_with_1_mol_per_L_of_etchant": {"ωB97M-V": 0.9, "PBE0-D3(BJ)": 1.0, "r²SCAN-D4": 2.8, "LC-ωPBE-D3(BJ)": 0.2, "CCSD(T)": 0.5, "ωB97M-V in C-PCM": 0.9}, "log10_of_the_dilute_rate_constant_from_the_separate_reactants_by_ωB97M-V_L_per_mol_s": 0.9}, {"celsius": 80, "barrier_by_ωB97M-V_kJ_per_mol": 80.5, "log10_of_the_rate_per_second_with_1_mol_per_L_of_etchant": {"ωB97M-V": 1.0, "PBE0-D3(BJ)": 1.0, "r²SCAN-D4": 2.5, "LC-ωPBE-D3(BJ)": 0.3, "CCSD(T)": 0.6, "ωB97M-V in C-PCM": 1.0}}], "another_path": {"mechanism": "associative: the centre takes a new group, and the bond breaks afterwards", "points": ["the reactants' complex", "saddle 1", "intermediate 1", {"point": "saddle 3", "what": "Between the two ends of its descents, H15 moves from O9 to N5.", "unstable_mode_per_cm": "1089i", "that_mode_mostly_changes": ["O9–H15", "N5–H15"], "free_energy_at_25_C_kJ_per_mol": {"ωB97M-V": 69.1, "PBE0-D3(BJ)": 68.4, "r²SCAN-D4": 59.4, "LC-ωPBE-D3(BJ)": 72.4, "CCSD(T)": 71.2, "ωB97M-V in C-PCM": 68.6}, "energy_without_thermal_terms_by_ωB97M-V_kJ_per_mol": -10.9, "centre": "Si2", "centre's_charge": 1.74, "centre's_neighbours": [{"atoms": "Si2–N5", "group": "NH₂(Si), which leaves", "length_ang": 1.956, "bond_order": 0.47, "charge": -1.05, "hydrogen_bonds_accepted": 0}, {"atoms": "Si2–C1", "group": "CH₃", "length_ang": 1.887, "bond_order": 0.75, "charge": -0.92, "angle_from_the_leaving_atom": 94}, {"atoms": "Si2–O3", "group": "OH", "length_ang": 1.789, "bond_order": 0.57, "charge": -0.97, "hydrogen_bonds_accepted": 0, "angle_from_the_leaving_atom": 170}, {"atoms": "Si2–O4", "group": "OH", "length_ang": 1.709, "bond_order": 0.65, "charge": -0.88, "hydrogen_bonds_accepted": 1, "angle_from_the_leaving_atom": 85}, {"atoms": "Si2–O7", "group": "OH", "length_ang": 1.705, "bond_order": 0.67, "charge": -0.89, "hydrogen_bonds_accepted": 1, "angle_from_the_leaving_atom": 87}], "other_changing_bonds": [{"atoms": "N5–H15", "length_ang": 1.282, "bond_order": 0.45}, {"atoms": "O9–H15", "length_ang": 1.25, "bond_order": 0.41}]}, {"point": "intermediate 2", "what": "an adduct", "molecules": "Si₂CH₁₁NO₃ + OH⁻ + 2 H₂O", "free_energy_at_25_C_kJ_per_mol": {"ωB97M-V": 59.7, "PBE0-D3(BJ)": 64.0, "r²SCAN-D4": 57.0, "LC-ωPBE-D3(BJ)": 64.5, "CCSD(T)": 62.3, "ωB97M-V in C-PCM": 65.0}, "energy_without_thermal_terms_by_ωB97M-V_kJ_per_mol": -27.1, "centre": "Si2", "centre's_charge": 1.76, "centre's_neighbours": [{"atoms": "Si2–N5", "group": "NH₂(Si), which leaves", "length_ang": 2.074, "bond_order": 0.37, "charge": -0.95, "hydrogen_bonds_accepted": 0}, {"atoms": "Si2–C1", "group": "CH₃", "length_ang": 1.878, "bond_order": 0.77, "charge": -0.93, "angle_from_the_leaving_atom": 91}, {"atoms": "Si2–O3", "group": "OH", "length_ang": 1.751, "bond_order": 0.61, "charge": -0.96, "hydrogen_bonds_accepted": 0, "angle_from_the_leaving_atom": 171}, {"atoms": "Si2–O4", "group": "OH", "length_ang": 1.693, "bond_order": 0.67, "charge": -0.88, "hydrogen_bonds_accepted": 1, "angle_from_the_leaving_atom": 82}, {"atoms": "Si2–O7", "group": "OH", "length_ang": 1.692, "bond_order": 0.69, "charge": -0.89, "hydrogen_bonds_accepted": 1, "angle_from_the_leaving_atom": 84}]}, {"point": "saddle 4", "what": "Between the two ends of its descents, Si2–N5 breaks.", "unstable_mode_per_cm": "149i", "that_mode_mostly_changes": ["Si2–N5"], "free_energy_at_25_C_kJ_per_mol": {"ωB97M-V": 56.6, "PBE0-D3(BJ)": 63.6, "r²SCAN-D4": 55.9, "LC-ωPBE-D3(BJ)": 65.3, "CCSD(T)": 61.7, "ωB97M-V in C-PCM": 62.6}, "energy_without_thermal_terms_by_ωB97M-V_kJ_per_mol": -22.6, "note": "By ωB97M-V, with the thermal terms, it lies under a neighbouring minimum, and so is no barrier from that side.", "centre": "Si2", "centre's_charge": 1.79, "centre's_neighbours": [{"atoms": "Si2–N5", "group": "NH₂(Si), which leaves", "length_ang": 2.441, "bond_order": 0.2, "charge": -0.98, "hydrogen_bonds_accepted": 0}, {"atoms": "Si2–C1", "group": "CH₃", "length_ang": 1.861, "bond_order": 0.8, "charge": -0.92, "angle_from_the_leaving_atom": 83}, {"atoms": "Si2–O3", "group": "OH", "length_ang": 1.705, "bond_order": 0.67, "charge": -0.94, "hydrogen_bonds_accepted": 0, "angle_from_the_leaving_atom": 172}, {"atoms": "Si2–O4", "group": "OH", "length_ang": 1.673, "bond_order": 0.71, "charge": -0.89, "hydrogen_bonds_accepted": 1, "angle_from_the_leaving_atom": 80}, {"atoms": "Si2–O7", "group": "OH", "length_ang": 1.674, "bond_order": 0.7, "charge": -0.88, "hydrogen_bonds_accepted": 1, "angle_from_the_leaving_atom": 78}]}, "the products' complex"], "barrier_at_25_C_kJ_per_mol": {"ωB97M-V": 69.1, "PBE0-D3(BJ)": 68.4, "r²SCAN-D4": 59.4, "LC-ωPBE-D3(BJ)": 72.4, "CCSD(T)": 71.2, "ωB97M-V in C-PCM": 68.6}}, "net_reaction": {"about": "That bond's reaction with the neutral reagent, between separate molecules in the continuum with no explicit water, each at 1 mol/L but for water, which is pure. Against eight measured equilibria, ωB97M-V's net reactions are 28 kJ/mol (109%) too favourable for the four in which HF replaces a borate's OH, and 6 (47%) off on average for the rest.", "smiles": "C[Si](O)(O)N[SiH3] + O >> C[Si](O)(O)O + N[SiH3]", "free_energy_at_25_C_kJ_per_mol": {"ωB97M-V": -37.6, "PBE0-D3(BJ)": -35.1, "r²SCAN-D4": -40.4, "LC-ωPBE-D3(BJ)": -33.7, "CCSD(T)": -36.2, "ωB97M-V in C-PCM": -41.1}, "energy_without_thermal_terms_by_ωB97M-V_kJ_per_mol": -25.1}, "other_saddles_or_held_points": {"about": "These are the structures' own B3LYP-D4 energies, with no thermal terms, above the reactants' complex. None is on the paths above.", "list": [{"between": ["the reactants' complex", "the products' complex"], "is_a_saddle": true, "energy_kJ_per_mol": 107.3, "changing_bonds_ang": ["Si–N 2.02", "Si–O 2.15", "O–H 1.40", "O–H 1.08"]}]}, "starts_in_the_search": 9630, "series": ["Si(OH)₂R–NHSiH₃, in which what changes is the group R on the centre", "Si(CH₃)(OH)₂–NHSiH₃ with each etchant"], "structures_ang": {"the separate cluster": ["C -0.008 -0.549 2.143", "Si 0.574 -0.243 0.418", "O 1.085 1.316 0.178", "O 1.817 -1.319 0.195", "N -0.629 -0.401 -0.797", "Si -1.190 0.758 -1.954", "H 0.818 -0.447 2.865", "H -0.801 0.164 2.418", "H -0.417 -1.569 2.237", "H 1.729 1.692 0.794", "H 2.208 -1.370 -0.691", "H -1.064 -1.321 -0.870", "H -2.268 0.112 -2.743", "H -0.120 1.199 -2.888", "H -1.734 1.979 -1.305"], "the reactants' complex": ["C -0.873 2.776 0.531", "Si -0.371 1.039 0.078", "O 0.812 1.229 -1.090", "O -1.594 0.116 -0.380", "N 0.505 0.294 1.423", "Si 2.093 0.747 1.956", "O 1.236 -1.307 -2.244", "O -1.470 -0.917 -2.788", "O 0.854 -2.383 0.315", "O -1.923 -2.384 0.276", "H -1.572 2.764 1.384", "H -0.001 3.385 0.820", "H -1.377 3.278 -0.311", "H 1.090 0.392 -1.527", "H -1.552 -0.467 -1.885", "H -0.104 -0.014 2.185", "H 3.127 0.222 1.028", "H 2.322 0.166 3.303", "H 2.292 2.220 2.041", "H 1.162 -1.784 -1.384", "H 0.306 -1.255 -2.566", "H -1.609 -0.213 -3.438", "H 0.845 -1.488 0.732", "H -0.109 -2.593 0.288", "H -1.819 -1.395 0.075", "H -2.271 -2.429 1.178"], "saddle 1": ["C 1.515 -0.414 -2.027", "Si -0.050 0.276 -1.289", "O -1.146 0.015 -2.561", "O -0.202 1.935 -1.172", "N -0.824 -0.654 -0.034", "Si -1.990 -1.905 -0.315", "O 1.422 0.815 0.589", "O 0.386 2.226 2.484", "O 1.980 -1.460 1.717", "O -2.139 1.364 1.698", "H 2.256 0.384 -2.197", "H 1.973 -1.155 -1.355", "H 1.309 -0.901 -2.993", "H -1.987 0.489 -2.497", "H 0.331 2.235 -0.417", "H -0.245 -0.806 0.792", "H -2.233 -2.586 0.983", "H -3.277 -1.348 -0.801", "H -1.553 -2.936 -1.296", "H 2.261 1.162 0.254", "H 0.847 1.674 1.752", "H 0.683 1.841 3.322", "H 1.793 -0.570 1.259", "H 2.008 -2.105 0.994", "H -1.821 0.699 1.050", "H -1.297 1.725 2.062"], "intermediate 1": ["C 1.727 -1.034 -1.991", "Si 0.896 -0.283 -0.469", "O 1.677 -0.557 1.025", "O 1.757 1.299 -0.593", "N -0.629 0.624 -0.587", "Si -2.078 -0.081 -1.225", "O -0.189 -1.742 -0.195", "O 1.095 2.926 1.503", "O -1.275 -1.729 2.305", "O -1.156 1.168 2.147", "H 1.774 -2.135 -1.960", "H 1.147 -0.761 -2.891", "H 2.750 -0.652 -2.139", "H 1.369 -1.370 1.448", "H 2.717 1.191 -0.554", "H -0.508 1.604 -0.842", "H -2.923 1.061 -1.687", "H -1.884 -0.961 -2.408", "H -2.889 -0.815 -0.224", "H 0.188 -2.577 -0.499", "H 1.361 2.350 0.737", "H 0.331 2.452 1.885", "H -1.309 -0.762 2.438", "H -0.901 -1.811 1.389", "H -1.035 0.976 1.177", "H -2.013 1.617 2.209"], "saddle 2": ["C -1.465 -1.734 1.471", "Si 0.121 -0.795 1.058", "O 1.160 -1.560 -0.032", "O 0.393 0.766 1.717", "N -0.728 0.220 -0.414", "Si -1.834 1.502 0.028", "O 1.052 -1.440 2.434", "O 1.118 -1.296 -2.905", "O 0.970 1.188 -2.018", "O 2.161 2.299 0.166", "H -1.989 -1.230 2.302", "H -1.233 -2.755 1.815", "H -2.173 -1.806 0.631", "H 1.015 -1.452 -0.992", "H 0.146 0.748 -1.237", "H -1.218 -0.455 -1.011", "H -2.575 1.243 1.288", "H -1.111 2.789 0.156", "H -2.847 1.661 -1.053", "H 0.810 0.710 2.589", "H 1.128 -0.314 -2.706", "H 2.025 -1.513 -3.165", "H 1.177 -2.396 2.381", "H 0.505 1.814 -2.591", "H 1.574 1.825 0.795", "H 1.818 1.982 -0.707"], "the products' complex": ["C 2.348 0.554 -2.171", "Si 1.184 -0.078 -0.870", "O 1.183 -1.749 -1.070", "O -0.312 0.495 -0.955", "N 0.089 -0.030 2.722", "Si -0.488 -1.667 2.768", "O 1.898 0.269 0.592", "O -1.022 2.030 -2.984", "O -1.508 1.846 0.956", "O -2.358 -1.174 -1.134", "H 3.351 0.109 -2.066", "H 2.455 1.649 -2.097", "H 1.974 0.318 -3.181", "H 0.447 -2.223 -0.653", "H 1.317 0.160 1.393", "H 0.479 0.335 3.594", "H -1.712 -1.880 3.590", "H -0.797 -2.079 1.376", "H 0.593 -2.521 3.318", "H -0.724 1.455 -2.215", "H -0.557 0.666 2.325", "H -0.463 2.818 -2.932", "H -2.444 1.620 0.857", "H -1.042 1.335 0.223", "H -1.567 -0.559 -1.064", "H -2.326 -1.699 -0.320"], "saddle 3": ["C -2.193 -1.335 0.624", "Si -0.347 -0.953 0.704", "O 0.015 -2.211 1.924", "O 0.269 0.193 1.812", "N -0.466 0.568 -0.519", "Si -1.242 2.024 0.081", "O 0.617 -1.714 -0.478", "O 1.562 -0.948 -2.972", "O 1.747 1.309 -1.499", "O 2.694 1.383 1.031", "H -2.369 -2.423 0.662", "H -2.693 -0.939 -0.274", "H -2.699 -0.901 1.503", "H -0.408 -3.061 1.739", "H 0.661 0.944 -1.000", "H -0.959 0.240 -1.356", "H -2.297 1.753 1.087", "H -0.231 2.926 0.678", "H -1.878 2.737 -1.060", "H 0.422 -0.204 2.682", "H 1.722 -0.042 -2.601", "H 1.172 -1.386 -2.184", "H 0.974 -2.557 -0.164", "H 1.591 2.175 -1.904", "H 1.879 0.993 1.415", "H 2.459 1.428 0.066"], "intermediate 2": ["C -2.223 -1.335 0.654", "Si -0.370 -1.055 0.780", "O -0.043 -2.285 1.983", "O 0.269 0.134 1.803", "N -0.493 0.540 -0.539", "Si -1.249 2.032 0.072", "O 0.581 -1.754 -0.431", "O 1.590 -0.822 -2.900", "O 2.003 1.427 -1.619", "O 2.663 1.410 0.916", "H -2.433 -2.417 0.646", "H -2.699 -0.891 -0.233", "H -2.721 -0.920 1.546", "H -0.460 -3.139 1.809", "H 0.462 0.802 -0.903", "H -0.995 0.191 -1.362", "H -2.301 1.704 1.056", "H -0.202 2.876 0.681", "H -1.867 2.757 -1.066", "H 0.468 -0.213 2.686", "H 1.778 0.090 -2.507", "H 1.191 -1.282 -2.134", "H 0.975 -2.594 -0.155", "H 1.771 2.279 -2.014", "H 1.865 0.994 1.299", "H 2.439 1.469 -0.070"], "saddle 4": ["C 1.431 -0.683 -2.144", "Si 1.274 -0.878 -0.300", "O 2.527 -1.966 0.091", "O 1.734 0.458 0.597", "N -0.687 0.544 -0.599", "Si -2.106 -0.249 -1.250", "O 0.053 -1.819 0.351", "O 0.648 2.979 1.365", "O -1.285 -0.748 2.656", "O -1.578 1.767 2.001", "H 1.299 0.361 -2.464", "H 2.422 -1.025 -2.480", "H 0.674 -1.291 -2.662", "H 3.377 -1.810 -0.345", "H 2.522 0.298 1.139", "H -0.342 1.307 -1.186", "H -3.034 0.719 -1.897", "H -1.718 -1.245 -2.276", "H -2.826 -0.916 -0.144", "H 0.369 -2.686 0.649", "H 1.122 2.191 1.035", "H -0.255 2.592 1.614", "H -1.442 0.221 2.400", "H -0.847 -1.135 1.873", "H -0.901 0.960 0.328", "H -2.431 2.055 1.646"]}, "run_times": ["search by a learned potential (OrbMol-v2) plus a model of solvation (26 atoms): 629 s on 32 vCPUs (AMD EPYC).", "convergence of saddles, with the descents to their ends, by B3LYP-D4 in C-PCM water, in PySCF, 5 runs (26 atoms): 585 to 704 s each on 8 vCPUs (AMD EPYC, Intel Xeon).", "relaxation of the lowest candidates by B3LYP-D4 in C-PCM water, in PySCF, 4 runs (26 atoms): 299 to 475 s each on 8 vCPUs (AMD EPYC, Intel Xeon).", "vibrations by B3LYP-D4 in C-PCM water, in PySCF, 9 runs (15 to 26 atoms): 146 to 910 s each on 16 vCPUs (AMD EPYC, Intel Xeon).", "search by a learned potential (OrbMol-v2) plus a model of solvation, 3 runs (11 to 15 atoms): 84 to 298 s each on 16 vCPUs (AMD EPYC).", "relaxation of the lowest candidates by B3LYP-D4 in C-PCM water, in PySCF, 5 runs (3 to 15 atoms): 17 to 168 s each on 4 vCPUs (AMD EPYC).", "vibrations by B3LYP-D4 in C-PCM water, in PySCF, 4 runs (3 to 11 atoms): 7 to 157 s each on 4 vCPUs (AMD EPYC).", "search by a learned potential (OrbMol-v2) plus a model of solvation, 2 runs (3 to 7 atoms): 10 to 22 s each on 4 vCPUs (AMD EPYC).", "def2-TZVPD single points in PySCF, in four functionals in SMD water, and in ωB97M-V also in C-PCM and a vacuum, 13 runs (3 to 26 atoms): 18 to 831 s each on 4 vCPUs (AMD EPYC, Intel Xeon)."]}